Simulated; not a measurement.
{"material": "AuGa₂ on AlGaN₂(000-1)", "family": "contacts to nitride semiconductors", "design": {"semiconductor": "AlGaN2", "face": "(000-1)", "contact": "AuGa2"}, "name": "AuGa₂ on AlGaN₂(000-1)", "semiconductor": "AlGaN2", "semiconductor_face": "(000-1)", "contact": "AuGa2", "contact_structure": "fluorite type", "contact_space_group": "Fm-3m", "spin": "none, so any magnetic order is left out", "terminating_element": null, "segregated_element": null, "method": "Periodic cells of alternating semiconductor and contact, each with two interfaces and its own orientation of the contact, which takes the strain. The learned potential PET-MAD chose each cell's endings and arrangement. Our DFT code then relaxed all but the semiconductor's middle in r²SCAN (PAW, 480 eV). A barrier joins r²SCAN's Fermi level to the bulk's HSE06 band edges through the electrostatic potential in that middle, with spin–orbit coupling in the valence edge. It is the named face's, and the interface energy is the mean of that face's and the opposite one's. The interface energy is against the bulk semiconductor and the strained contact, whose strain energy is the learned potential's, at the chemical potentials given, which are in the middle of any range that is left free, and against the pure element for any added atoms. That with no reservoir has each cell at the potentials that favour it least, of those that the two crystals allow with the difference between the two mixed elements held as given. A relaxation has settled once its forces are under 0.12 eV/Å and the next step promises under 0.03 eV, or once they are under 0.35 eV/Å and two steps have gained under 0.03 eV.", "check_against_measurements": {"summary": "This method failed its comparison with measurements on such contacts. Against published electron barriers of 13 contacts on GaN and AlN, it was 1.16 eV off (root mean square), though studies of n-type and p-type layers differ by more than that among themselves. Within one study, the difference between two contacts was 1.00 eV off, which is worse than the 0.42 eV of predicting none. AlGaN₂, BN, most compounds and interface energies are unchecked. That comparison came before the search was made to favour stoichiometric faces, and a rerun of most of its cases was still worse than predicting none. The calculated gaps of GaN and AlN are 3.15 and 5.61 eV, against a measured 3.43 (Liu et al., MRS Proceedings) and 6.02 (Physical Review B 82, 075208, 2010). So these values are this method's, and aren't known to be a real contact's.", "properties": {}}, "notes": ["across this face the ordered alloy is a stack of pure planes, and each face is tried with only three of its four endings, so which parent compound's layer the contact meets, and a surplus of up to a plane, needn't be a preference", "on this polar face the barrier is rough, as the potential's slope in the semiconductor's middle is followed in a straight line to the face", "every interface is clean and at 0 K; the search lets the outer 3 to 4 Å of each crystal mix, which for a reactive metal can take up most or all of the contact, as that may be only 11 Å thick", "the search is short and can miss the lowest arrangement, and the barriers have no image lowering or band bending", "the k-mesh is shifted to leave out the zone's centre, so states at a band's very edge aren't sampled; a negative barrier means that the Fermi level lies in the band, and its size is rough", "VASP supplied the band edges' small steps from the k-mesh to the true extrema, and the spin–orbit shift", "the two mixed elements' chemical potentials differ as the energies of formation of AlN and GaN do, or as nearly as the contact allows", "in choosing the cells, any more or less N than a stoichiometric face has was priced at whichever end of the semiconductor's range of chemical potentials favours it least", "AlGaN₂ is an ordered crystal, which stands for the alloy with equal parts", "the search could add or remove outer atoms, so the element that meets the contact needn't be the one that usually ends this face"], "electron_barrier_eV": 2.02, "hole_barrier_eV": 2.16, "hse06_band_gap_eV": 4.18, "interface_energy_J_per_m2": 1.65, "interface_energy_with_no_reservoir_J_per_m2": 1.69, "values_are": "means over the cells", "cells_without_a_result": 0, "barrier_standard_error_eV": 0.27, "barrier_standard_error_is": "from these cells' scatter", "chemical_potentials_against_the_elements_eV": {"Al": -2.13, "Ga": -0.17, "N": -1.12, "Au": -0.34}, "cells": [{"contact_face": "(111)", "contact_strains_percent": [-3.5, -3.5], "area_angstrom2": 60.0, "formula": "Al34Au12Ga56N63", "electron_barrier_eV": 1.75, "hole_barrier_eV": 2.43, "interface_energy_J_per_m2": 1.54, "rough_electron_barrier_at_the_opposite_face_eV": 1.27, "k_mesh": [4, 4, 1], "largest_force_eV_per_angstrom": 0.033, "relaxation_settled": true, "thickest_mixed_layer_angstrom": 0.0, "contact_atoms": 39, "contact_atoms_over_3.6_angstrom_from_the_semiconductors": 21, "structure_from_the_learned_potential": {"lattice_angstrom": [[6.291, 5.448, 0.0], [-7.864, 2.724, 0.0], [-3.082, 2.576, 35.223]], "species": ["Ga", "Ga", "Ga", "Ga", "Au", "Au", "Au", "Au", "Ga", "Ga", "Ga", "Ga", "Al", "Ga", "N", "Al", "Al", "N", "N", "N", "N", "N", "N", "Al", "Al", "Al", "Ga", "Ga", "Ga", "Ga", "Ga", "N", "Ga", "N", "N", "N", "N", "N", "N", "Ga", "Al", "Al", "Al", "Al", "Al", "Al", "Al", "N", "N", "N", "N", "N", "N", "N", "Ga", "Ga", "Ga", "Ga", "Ga", "Ga", "Ga", "N", "N", "N", "N", "N", "N", "N", "Al", "Al", "Al", "Al", "Al", "Al", "Al", "N", "N", "N", "N", "N", "N", "N", "Ga", "Ga", "Ga", "Ga", "Ga", "Ga", "Ga", "N", "N", "N", "N", "N", "N", "N", "Al", "Al", "Al", "Al", "Al", "Al", "Al", "N", "N", "N", "N", "N", "N", "N", "Ga", "Ga", "Ga", "Ga", "Ga", "Ga", "Ga", "N", "N", "N", "N", "N", "N", "N", "Al", "Al", "Al", "Al", "Al", "Al", "Al", "N", "N", "N", "N", "N", "N", "N", "Ga", "Ga", "Ga", "Ga", "Ga", "Ga", "Ga", "Au", "Au", "Au", "Au", "Ga", "Ga", "Ga", "Ga", "Ga", "Ga", "Ga", "Ga", "Au", "Au", "Au", "Au", "Ga", "Ga", "Ga", "Ga"], "cartesian_positions_angstrom": [[5.642, 4.056, -14.643], [2.176, 1.346, -14.635], [-1.627, 2.804, -14.396], [1.534, 5.656, -14.709], [3.132, 3.693, -14.265], [-0.184, 0.873, -13.424], [-0.617, 4.971, -13.376], [-4.014, 2.498, -13.416], [3.676, 5.817, -12.928], [-0.056, 7.332, -12.787], [-3.211, 4.862, -12.882], [1.04, 3.123, -12.85], [-4.71, 2.695, -10.572], [3.16, 5.427, -10.587], [-0.011, 3.68, -9.87], [-3.159, 5.423, -10.434], [-1.534, 8.196, -10.548], [-6.26, 3.636, -9.944], [-3.171, 3.593, -9.88], [1.528, 6.349, -9.958], [3.147, 3.596, -9.877], [-1.59, 6.37, -9.949], [-1.5, 0.905, -9.876], [1.565, 2.744, -10.43], [-0.045, 5.456, -10.577], [-1.564, 2.723, -10.046], [1.571, 6.355, -7.968], [-6.289, 3.624, -7.945], [-3.188, 3.636, -7.87], [3.147, 3.637, -7.914], [-1.562, 0.86, -7.885], [1.58, 2.711, -7.28], [-1.566, 6.356, -7.947], [0.004, 5.471, -7.275], [-1.572, 2.72, -7.329], [-3.138, 5.456, -7.282], [-1.554, 8.158, -7.278], [3.132, 5.45, -7.282], [-4.737, 2.708, -7.279], [0.03, 3.665, -7.865], [-4.724, 2.717, -5.369], [-3.141, 5.452, -5.369], [-1.572, 2.721, -5.385], [0.002, 5.457, -5.368], [0.007, -0.005, -5.369], [1.579, 2.718, -5.367], [3.139, 5.448, -5.371], [-6.291, 3.63, -4.814], [3.147, 3.632, -4.82], [-3.145, 3.628, -4.832], [-1.573, 6.355, -4.814], [-1.572, 0.907, -4.831], [-0.002, 3.631, -4.833], [1.573, 6.354, -4.811], [-6.291, 3.632, -2.846], [3.145, 3.632, -2.846], [-3.145, 3.632, -2.846], [-1.573, 6.356, -2.846], [-1.573, 0.908, -2.846], [0.0, 3.632, -2.846], [1.573, 6.356, -2.846], [-4.718, 2.724, -2.178], [-3.145, 5.448, -2.178], [-1.573, 2.724, -2.178], [0.0, 5.448, -2.178], [0.0, 0.0, -2.178], [1.573, 2.724, -2.178], [3.145, 5.448, -2.178], [-4.718, 2.724, -0.286], [-3.145, 5.448, -0.286], [-1.573, 2.724, -0.286], [0.0, 5.448, -0.286], [0.0, 0.0, -0.286], [1.573, 2.724, -0.286], [3.145, 5.448, -0.286], [-6.291, 3.632, 0.286], [3.145, 3.632, 0.286], [-3.145, 3.632, 0.286], [-1.573, 6.356, 0.286], [-1.573, 0.908, 0.286], [0.0, 3.632, 0.286], [1.573, 6.356, 0.286], [-6.291, 3.632, 2.252], [3.145, 3.632, 2.252], [-3.145, 3.632, 2.252], [-1.573, 6.356, 2.252], [-1.573, 0.908, 2.252], [0.0, 3.632, 2.252], [1.573, 6.356, 2.252], [-4.718, 2.724, 2.919], [-3.145, 5.448, 2.919], [-1.573, 2.724, 2.919], [0.0, 5.448, 2.919], [0.0, 0.0, 2.919], [1.573, 2.724, 2.919], [3.145, 5.448, 2.919], [-4.717, 2.724, 4.804], [-3.144, 5.448, 4.805], [-1.572, 2.725, 4.805], [0.0, 5.447, 4.805], [0.001, 0.001, 4.814], [1.576, 2.724, 4.805], [3.146, 5.45, 4.805], [-6.284, 3.634, 5.392], [3.146, 3.634, 5.392], [-3.145, 3.632, 5.391], [-1.573, 6.349, 5.392], [-1.578, 0.912, 5.393], [0.001, 3.63, 5.393], [1.571, 6.356, 5.393], [1.569, 6.355, 7.343], [-3.146, 3.633, 7.34], [0.004, 3.631, 7.344], [3.144, 3.638, 7.343], [-1.575, 6.341, 7.345], [-6.275, 3.638, 7.345], [-1.585, 0.92, 7.347], [0.0, 0.001, 7.958], [-3.161, 5.44, 8.035], [3.133, 5.448, 8.036], [1.577, 2.734, 8.034], [0.006, 5.44, 8.036], [-4.703, 2.717, 8.04], [-1.575, 2.743, 8.039], [0.002, 0.001, 9.815], [-3.158, 5.448, 9.917], [1.591, 2.73, 9.917], [3.133, 5.462, 9.919], [-0.002, 5.434, 9.918], [-4.708, 2.716, 9.923], [-1.569, 2.739, 9.923], [-1.586, 6.355, 10.402], [-6.283, 3.621, 10.405], [-1.566, 0.92, 10.398], [3.153, 3.642, 10.554], [-3.148, 3.638, 10.579], [0.006, 3.621, 10.552], [1.562, 6.36, 10.562], [-1.444, 6.622, 12.333], [-1.418, 0.649, 12.324], [-6.592, 3.619, 12.335], [3.396, 3.968, 12.504], [-3.168, 3.661, 12.536], [0.171, 3.236, 12.495], [1.126, 6.408, 12.511], [-1.677, 2.303, 14.148], [1.57, 4.531, 14.202], [-5.076, 3.036, 14.23], [-2.712, 5.622, 14.233], [2.571, 6.618, 15.332], [-1.536, 8.167, 15.083], [-0.737, 4.36, 15.355], [-4.96, 5.364, 15.421], [-2.491, 5.922, 16.874], [1.594, 4.472, 16.949], [-5.389, 3.085, 16.868], [-1.47, 1.893, 16.722], [-4.751, 5.364, 18.111], [-0.847, 4.08, 17.959], [-1.583, 8.242, 17.789], [2.556, 6.716, 17.95], [0.045, 6.409, 18.45], [4.049, 4.873, 19.006], [-3.171, 3.556, 18.991], [0.736, 2.27, 18.992]]}, "structure_relaxed_in_r2scan": {"lattice_angstrom": [[6.291, 5.448, 0.0], [-7.864, 2.724, 0.0], [-3.188, 2.467, 35.205]], "species": ["Ga", "Ga", "Ga", "Ga", "Au", "Au", "Au", "Au", "Ga", "Ga", "Ga", "Ga", "Al", "Ga", "N", "Al", "Al", "N", "N", "N", "N", "N", "N", "Al", "Al", "Al", "Ga", "Ga", "Ga", "Ga", "Ga", "N", "Ga", "N", "N", "N", "N", "N", "N", "Ga", "Al", "Al", "Al", "Al", "Al", "Al", "Al", "N", "N", "N", "N", "N", "N", "N", "Ga", "Ga", "Ga", "Ga", "Ga", "Ga", "Ga", "N", "N", "N", "N", "N", "N", "N", "Al", "Al", "Al", "Al", "Al", "Al", "Al", "N", "N", "N", "N", "N", "N", "N", "Ga", "Ga", "Ga", "Ga", "Ga", "Ga", "Ga", "N", "N", "N", "N", "N", "N", "N", "Al", "Al", "Al", "Al", "Al", "Al", "Al", "N", "N", "N", "N", "N", "N", "N", "Ga", "Ga", "Ga", "Ga", "Ga", "Ga", "Ga", "N", "N", "N", "N", "N", "N", "N", "Al", "Al", "Al", "Al", "Al", "Al", "Al", "N", "N", "N", "N", "N", "N", "N", "Ga", "Ga", "Ga", "Ga", "Ga", "Ga", "Ga", "Au", "Au", "Au", "Au", "Ga", "Ga", "Ga", "Ga", "Ga", "Ga", "Ga", "Ga", "Au", "Au", "Au", "Au", "Ga", "Ga", "Ga", "Ga"], "cartesian_positions_angstrom": [[5.653, 4.022, -14.665], [2.141, 1.336, -14.607], [-1.652, 2.845, -14.336], [1.562, 5.698, -14.693], [3.135, 3.692, -14.327], [-0.22, 0.871, -13.424], [-0.572, 4.976, -13.309], [-4.033, 2.514, -13.346], [3.656, 5.813, -12.954], [-0.08, 7.358, -12.756], [-3.178, 4.893, -12.924], [1.07, 3.099, -12.869], [-4.708, 2.695, -10.595], [3.153, 5.427, -10.614], [-0.014, 3.665, -9.872], [-3.164, 5.431, -10.47], [-1.529, 8.192, -10.564], [-6.258, 3.639, -9.927], [-3.154, 3.598, -9.886], [1.524, 6.348, -9.944], [3.146, 3.595, -9.87], [-1.601, 6.371, -9.932], [-1.499, 0.921, -9.884], [1.571, 2.739, -10.462], [-0.05, 5.455, -10.588], [-1.563, 2.726, -10.197], [1.568, 6.352, -7.983], [-6.285, 3.626, -7.96], [-3.172, 3.629, -7.903], [3.146, 3.637, -7.929], [-1.561, 0.881, -7.916], [1.574, 2.717, -7.273], [-1.572, 6.36, -7.961], [-0.001, 5.464, -7.273], [-1.574, 2.72, -7.288], [-3.141, 5.45, -7.274], [-1.559, 8.164, -7.273], [3.138, 5.453, -7.28], [-4.729, 2.71, -7.275], [0.012, 3.655, -7.897], [-4.723, 2.718, -5.381], [-3.143, 5.45, -5.378], [-1.573, 2.722, -5.382], [-0.0, 5.454, -5.379], [0.005, -0.003, -5.38], [1.574, 2.719, -5.378], [3.141, 5.45, -5.383], [-6.29, 3.63, -4.806], [3.146, 3.633, -4.811], [-3.147, 3.63, -4.814], [-1.573, 6.356, -4.805], [-1.572, 0.907, -4.814], [-0.001, 3.633, -4.814], [1.572, 6.355, -4.805], [-6.291, 3.632, -2.846], [3.145, 3.632, -2.846], [-3.145, 3.632, -2.846], [-1.573, 6.356, -2.846], [-1.573, 0.908, -2.846], [0.0, 3.632, -2.846], [1.573, 6.356, -2.846], [-4.718, 2.724, -2.178], [-3.145, 5.448, -2.178], [-1.573, 2.724, -2.178], [0.0, 5.448, -2.178], [0.0, 0.0, -2.178], [1.573, 2.724, -2.178], [3.145, 5.448, -2.178], [-4.718, 2.724, -0.286], [-3.145, 5.448, -0.286], [-1.573, 2.724, -0.286], [0.0, 5.448, -0.286], [0.0, 0.0, -0.286], [1.573, 2.724, -0.286], [3.145, 5.448, -0.286], [-6.291, 3.632, 0.286], [3.145, 3.632, 0.286], [-3.145, 3.632, 0.286], [-1.573, 6.356, 0.286], [-1.573, 0.908, 0.286], [0.0, 3.632, 0.286], [1.573, 6.356, 0.286], [-6.291, 3.632, 2.252], [3.145, 3.632, 2.252], [-3.145, 3.632, 2.252], [-1.573, 6.356, 2.252], [-1.573, 0.908, 2.252], [0.0, 3.632, 2.252], [1.573, 6.356, 2.252], [-4.718, 2.724, 2.919], [-3.145, 5.448, 2.919], [-1.573, 2.724, 2.919], [0.0, 5.448, 2.919], [0.0, 0.0, 2.919], [1.573, 2.724, 2.919], [3.145, 5.448, 2.919], [-4.718, 2.725, 4.812], [-3.145, 5.449, 4.813], [-1.572, 2.725, 4.814], [-0.0, 5.447, 4.813], [0.0, 0.001, 4.824], [1.576, 2.726, 4.813], [3.144, 5.451, 4.813], [-6.283, 3.637, 5.385], [3.147, 3.636, 5.385], [-3.145, 3.633, 5.383], [-1.572, 6.35, 5.385], [-1.578, 0.913, 5.386], [0.003, 3.631, 5.387], [1.57, 6.357, 5.386], [1.569, 6.355, 7.349], [-3.146, 3.634, 7.344], [0.008, 3.634, 7.351], [3.144, 3.641, 7.347], [-1.573, 6.34, 7.351], [-6.272, 3.64, 7.351], [-1.586, 0.921, 7.354], [0.003, 0.002, 7.936], [-3.16, 5.444, 8.013], [3.133, 5.449, 8.024], [1.58, 2.734, 8.023], [0.008, 5.442, 8.026], [-4.703, 2.716, 8.021], [-1.571, 2.745, 8.014], [0.003, 0.002, 9.805], [-3.158, 5.454, 9.913], [1.596, 2.731, 9.925], [3.131, 5.466, 9.928], [-0.001, 5.436, 9.931], [-4.709, 2.717, 9.924], [-1.565, 2.742, 9.916], [-1.588, 6.361, 10.373], [-6.285, 3.621, 10.382], [-1.561, 0.924, 10.358], [3.158, 3.647, 10.542], [-3.144, 3.642, 10.534], [0.01, 3.622, 10.532], [1.56, 6.365, 10.554], [-1.428, 6.638, 12.325], [-1.392, 0.652, 12.301], [-6.604, 3.583, 12.339], [3.441, 4.017, 12.511], [-3.15, 3.665, 12.5], [0.198, 3.196, 12.488], [1.104, 6.428, 12.536], [-1.656, 2.328, 14.099], [1.573, 4.51, 14.178], [-5.009, 3.061, 14.184], [-2.727, 5.62, 14.199], [2.616, 6.592, 15.291], [-1.54, 8.171, 15.073], [-0.736, 4.347, 15.381], [-4.947, 5.371, 15.456], [-2.549, 5.907, 16.857], [1.562, 4.461, 16.915], [-5.419, 3.08, 16.814], [-1.5, 1.869, 16.687], [-4.799, 5.364, 18.17], [-0.891, 4.055, 17.979], [-1.571, 8.222, 17.768], [2.556, 6.703, 17.908], [0.075, 6.392, 18.375], [4.082, 4.876, 19.032], [-3.215, 3.521, 19.022], [0.699, 2.235, 19.07]]}}, {"contact_face": "(111)", "contact_strains_percent": [-3.5, -3.5], "area_angstrom2": 60.0, "formula": "Al33Au13Ga56N63", "electron_barrier_eV": 2.29, "hole_barrier_eV": 1.89, "interface_energy_J_per_m2": 1.76, "rough_electron_barrier_at_the_opposite_face_eV": 1.12, "k_mesh": [4, 4, 1], "largest_force_eV_per_angstrom": 0.114, "relaxation_settled": true, "thickest_mixed_layer_angstrom": 0.1, "contact_atoms": 40, "contact_atoms_over_3.6_angstrom_from_the_semiconductors": 22, "structure_from_the_learned_potential": {"lattice_angstrom": [[6.291, 5.448, 0.0], [-7.864, 2.724, 0.0], [-0.942, 3.207, 35.231]], "species": ["Ga", "Ga", "Ga", "Ga", "Au", "Au", "Au", "Au", "Ga", "Ga", "Ga", "Ga", "Ga", "N", "Al", "Al", "N", "N", "N", "N", "N", "N", "Al", "Al", "Al", "Ga", "Ga", "Ga", "N", "Ga", "N", "Ga", "N", "N", "N", "N", "N", "Ga", "Ga", "Al", "Al", "Al", "Al", "Al", "Al", "Al", "N", "N", "N", "N", "N", "N", "N", "Ga", "Ga", "Ga", "Ga", "Ga", "Ga", "Ga", "N", "N", "N", "N", "N", "N", "N", "Al", "Al", "Al", "Al", "Al", "Al", "Al", "N", "N", "N", "N", "N", "N", "N", "Ga", "Ga", "Ga", "Ga", "Ga", "Ga", "Ga", "N", "N", "N", "N", "N", "N", "N", "Al", "Al", "Al", "Al", "Al", "Al", "Al", "N", "N", "N", "N", "N", "N", "N", "Ga", "Ga", "Ga", "Ga", "Ga", "Ga", "Ga", "N", "N", "N", "N", "N", "N", "N", "Al", "Al", "Al", "Al", "Al", "Al", "Al", "N", "N", "N", "N", "N", "N", "N", "Ga", "Ga", "Ga", "Ga", "Ga", "Ga", "Au", "Au", "Au", "Au", "Ga", "Ga", "Ga", "Ga", "Au", "Ga", "Ga", "Ga", "Ga", "Ga", "Au", "Au", "Au", "Au", "Ga", "Ga", "Ga", "Ga"], "cartesian_positions_angstrom": [[-2.505, 1.45, -14.486], [0.747, 3.974, -14.428], [-3.228, 5.445, -14.243], [-6.46, 2.679, -14.49], [-4.219, 3.287, -13.257], [-0.853, 5.729, -13.173], [3.141, 4.608, -13.284], [-0.579, 0.217, -12.934], [1.468, 2.06, -12.882], [-1.498, 3.22, -12.982], [1.494, 6.373, -12.745], [3.164, 5.394, -10.659], [-1.535, 2.723, -10.586], [1.543, 6.389, -9.995], [1.566, 2.699, -10.435], [-1.576, 8.175, -10.473], [-1.574, 6.368, -9.886], [-1.566, 0.886, -9.906], [-3.16, 3.64, -9.885], [3.139, 3.586, -9.893], [-6.284, 3.594, -9.908], [0.052, 3.685, -9.904], [-0.042, 5.465, -10.524], [-4.694, 2.774, -10.546], [-3.137, 5.445, -10.185], [-1.582, 0.91, -7.938], [3.126, 3.645, -7.893], [-0.0, 3.639, -7.93], [0.016, 5.452, -7.288], [-6.285, 3.62, -7.916], [-4.721, 2.707, -7.283], [-3.144, 3.606, -7.891], [-3.146, 5.447, -7.305], [-0.005, 0.013, -7.279], [-1.563, 2.722, -7.284], [1.566, 2.716, -7.289], [3.136, 5.459, -7.292], [-1.553, 6.37, -7.872], [1.576, 6.356, -7.972], [-4.719, 2.718, -5.371], [-3.145, 5.446, -5.377], [-1.568, 2.726, -5.374], [0.01, 5.448, -5.374], [-0.0, 0.008, -5.368], [1.571, 2.724, -5.375], [3.145, 5.454, -5.376], [-6.288, 3.633, -4.821], [3.147, 3.633, -4.83], [-3.147, 3.632, -4.827], [-1.572, 6.356, -4.829], [-1.573, 0.912, -4.82], [0.0, 3.634, -4.821], [1.576, 6.356, -4.817], [-6.291, 3.632, -2.846], [3.145, 3.632, -2.846], [-3.145, 3.632, -2.846], [-1.573, 6.356, -2.846], [-1.573, 0.908, -2.846], [0.0, 3.632, -2.846], [1.573, 6.356, -2.846], [-4.718, 2.724, -2.178], [-3.145, 5.448, -2.178], [-1.573, 2.724, -2.178], [0.0, 5.448, -2.178], [0.0, 0.0, -2.178], [1.573, 2.724, -2.178], [3.145, 5.448, -2.178], [-4.718, 2.724, -0.286], [-3.145, 5.448, -0.286], [-1.573, 2.724, -0.286], [0.0, 5.448, -0.286], [0.0, 0.0, -0.286], [1.573, 2.724, -0.286], [3.145, 5.448, -0.286], [-6.291, 3.632, 0.286], [3.145, 3.632, 0.286], [-3.145, 3.632, 0.286], [-1.573, 6.356, 0.286], [-1.573, 0.908, 0.286], [0.0, 3.632, 0.286], [1.573, 6.356, 0.286], [-6.291, 3.632, 2.252], [3.145, 3.632, 2.252], [-3.145, 3.632, 2.252], [-1.573, 6.356, 2.252], [-1.573, 0.908, 2.252], [0.0, 3.632, 2.252], [1.573, 6.356, 2.252], [-4.718, 2.724, 2.919], [-3.145, 5.448, 2.919], [-1.573, 2.724, 2.919], [0.0, 5.448, 2.919], [0.0, 0.0, 2.919], [1.573, 2.724, 2.919], [3.145, 5.448, 2.919], [-4.719, 2.726, 4.809], [-3.146, 5.449, 4.81], [-1.575, 2.717, 4.813], [0.001, 5.45, 4.809], [-0.005, 0.005, 4.815], [1.573, 2.724, 4.807], [3.149, 5.45, 4.814], [-6.29, 3.634, 5.391], [3.142, 3.63, 5.387], [-3.147, 3.631, 5.384], [-1.574, 6.357, 5.384], [-1.575, 0.907, 5.406], [-0.001, 3.63, 5.38], [1.573, 6.358, 5.386], [-0.004, 3.623, 7.333], [-6.29, 3.632, 7.351], [1.58, 6.349, 7.34], [-3.137, 3.633, 7.338], [-1.58, 6.371, 7.34], [3.131, 3.639, 7.344], [-1.574, 0.908, 7.395], [-1.554, 8.172, 8.023], [-4.71, 2.72, 8.01], [-0.006, 5.443, 7.986], [1.565, 2.725, 8.042], [3.129, 5.438, 8.031], [-1.57, 2.744, 8.022], [-3.158, 5.452, 8.003], [-4.702, 2.717, 9.883], [-0.027, 5.445, 9.842], [1.566, 2.734, 9.927], [-0.042, 0.043, 9.939], [-3.155, 5.456, 9.873], [-1.566, 2.661, 9.929], [3.201, 5.468, 9.948], [-1.573, 0.91, 10.43], [-6.255, 3.628, 10.5], [-1.595, 6.365, 10.428], [1.547, 6.338, 10.453], [-0.007, 3.646, 10.527], [3.145, 3.633, 10.52], [-3.135, 3.633, 10.482], [-1.524, 6.286, 12.373], [3.205, 3.315, 12.452], [-5.97, 3.777, 12.428], [1.21, 6.227, 12.328], [-0.225, 3.964, 12.45], [-3.06, 3.774, 12.419], [-1.53, 2.678, 14.294], [-3.098, 6.371, 14.549], [1.876, 4.669, 14.239], [-7.912, 3.043, 13.809], [3.792, 5.966, 15.461], [-0.125, 7.207, 15.595], [1.099, 2.345, 14.936], [-3.757, 4.239, 15.656], [-4.396, 2.333, 14.112], [-0.578, 4.624, 15.691], [-5.992, 4.137, 17.226], [-1.881, 2.706, 17.139], [-2.638, 6.68, 17.135], [1.508, 5.411, 17.132], [-0.262, 7.257, 18.212], [3.798, 5.88, 18.222], [-3.566, 4.453, 18.207], [0.395, 3.3, 18.166], [2.809, 3.674, 19.178], [-1.16, 5.044, 19.356], [-0.223, 0.927, 19.293], [-4.164, 2.172, 19.27]]}, "structure_relaxed_in_r2scan": {"lattice_angstrom": [[6.291, 5.448, 0.0], [-7.864, 2.724, 0.0], [-0.715, 3.079, 35.263]], "species": ["Ga", "Ga", "Ga", "Ga", "Au", "Au", "Au", "Au", "Ga", "Ga", "Ga", "Ga", "Ga", "N", "Al", "Al", "N", "N", "N", "N", "N", "N", "Al", "Al", "Al", "Ga", "Ga", "Ga", "N", "Ga", "N", "Ga", "N", "N", "N", "N", "N", "Ga", "Ga", "Al", "Al", "Al", "Al", "Al", "Al", "Al", "N", "N", "N", "N", "N", "N", "N", "Ga", "Ga", "Ga", "Ga", "Ga", "Ga", "Ga", "N", "N", "N", "N", "N", "N", "N", "Al", "Al", "Al", "Al", "Al", "Al", "Al", "N", "N", "N", "N", "N", "N", "N", "Ga", "Ga", "Ga", "Ga", "Ga", "Ga", "Ga", "N", "N", "N", "N", "N", "N", "N", "Al", "Al", "Al", "Al", "Al", "Al", "Al", "N", "N", "N", "N", "N", "N", "N", "Ga", "Ga", "Ga", "Ga", "Ga", "Ga", "Ga", "N", "N", "N", "N", "N", "N", "N", "Al", "Al", "Al", "Al", "Al", "Al", "Al", "N", "N", "N", "N", "N", "N", "N", "Ga", "Ga", "Ga", "Ga", "Ga", "Ga", "Au", "Au", "Au", "Au", "Ga", "Ga", "Ga", "Ga", "Au", "Ga", "Ga", "Ga", "Ga", "Ga", "Au", "Au", "Au", "Au", "Ga", "Ga", "Ga", "Ga"], "cartesian_positions_angstrom": [[-2.677, 1.521, -14.51], [0.639, 4.052, -14.43], [-3.291, 5.522, -14.356], [-6.501, 2.793, -14.432], [-4.221, 3.378, -13.247], [-0.956, 5.798, -13.127], [3.115, 4.657, -13.25], [-0.644, 0.375, -12.905], [1.491, 2.203, -12.902], [-1.5, 3.164, -13.021], [1.431, 6.455, -12.76], [3.161, 5.4, -10.676], [-1.526, 2.724, -10.604], [1.556, 6.379, -9.935], [1.569, 2.688, -10.463], [-1.581, 8.171, -10.485], [-1.583, 6.361, -9.897], [-1.563, 0.886, -9.895], [-3.152, 3.635, -9.884], [3.15, 3.569, -9.902], [-6.288, 3.586, -9.907], [0.06, 3.682, -9.903], [-0.022, 5.471, -10.519], [-4.692, 2.752, -10.538], [-3.134, 5.43, -10.294], [-1.581, 0.904, -7.944], [3.14, 3.632, -7.921], [0.006, 3.635, -7.942], [0.012, 5.448, -7.278], [-6.283, 3.61, -7.933], [-4.712, 2.709, -7.274], [-3.136, 3.609, -7.913], [-3.142, 5.441, -7.284], [-0.002, 0.002, -7.274], [-1.559, 2.718, -7.279], [1.574, 2.709, -7.287], [3.143, 5.442, -7.28], [-1.56, 6.36, -7.899], [1.584, 6.35, -7.961], [-4.716, 2.717, -5.376], [-3.143, 5.444, -5.377], [-1.566, 2.72, -5.379], [0.007, 5.445, -5.378], [0.001, -0.0, -5.375], [1.574, 2.718, -5.382], [3.146, 5.446, -5.38], [-6.288, 3.628, -4.814], [3.147, 3.628, -4.818], [-3.142, 3.628, -4.816], [-1.57, 6.353, -4.817], [-1.572, 0.905, -4.813], [0.005, 3.629, -4.815], [1.576, 6.352, -4.81], [-6.291, 3.632, -2.846], [3.145, 3.632, -2.846], [-3.145, 3.632, -2.846], [-1.573, 6.356, -2.846], [-1.573, 0.908, -2.846], [0.0, 3.632, -2.846], [1.573, 6.356, -2.846], [-4.718, 2.724, -2.178], [-3.145, 5.448, -2.178], [-1.573, 2.724, -2.178], [0.0, 5.448, -2.178], [0.0, 0.0, -2.178], [1.573, 2.724, -2.178], [3.145, 5.448, -2.178], [-4.718, 2.724, -0.286], [-3.145, 5.448, -0.286], [-1.573, 2.724, -0.286], [0.0, 5.448, -0.286], [0.0, 0.0, -0.286], [1.573, 2.724, -0.286], [3.145, 5.448, -0.286], [-6.291, 3.632, 0.286], [3.145, 3.632, 0.286], [-3.145, 3.632, 0.286], [-1.573, 6.356, 0.286], [-1.573, 0.908, 0.286], [0.0, 3.632, 0.286], [1.573, 6.356, 0.286], [-6.291, 3.632, 2.252], [3.145, 3.632, 2.252], [-3.145, 3.632, 2.252], [-1.573, 6.356, 2.252], [-1.573, 0.908, 2.252], [0.0, 3.632, 2.252], [1.573, 6.356, 2.252], [-4.718, 2.724, 2.919], [-3.145, 5.448, 2.919], [-1.573, 2.724, 2.919], [0.0, 5.448, 2.919], [0.0, 0.0, 2.919], [1.573, 2.724, 2.919], [3.145, 5.448, 2.919], [-4.721, 2.723, 4.814], [-3.151, 5.448, 4.813], [-1.576, 2.717, 4.817], [-0.004, 5.447, 4.814], [-0.008, 0.004, 4.821], [1.57, 2.722, 4.81], [3.145, 5.449, 4.818], [-6.292, 3.634, 5.383], [3.138, 3.63, 5.384], [-3.148, 3.632, 5.378], [-1.58, 6.355, 5.377], [-1.579, 0.907, 5.402], [-0.002, 3.628, 5.378], [1.569, 6.356, 5.381], [-0.013, 3.618, 7.336], [-6.295, 3.63, 7.347], [1.575, 6.346, 7.342], [-3.141, 3.63, 7.337], [-1.589, 6.366, 7.336], [3.124, 3.635, 7.347], [-1.585, 0.905, 7.396], [-1.561, 8.169, 8.002], [-4.714, 2.72, 7.996], [-0.015, 5.441, 7.968], [1.558, 2.721, 8.028], [3.122, 5.431, 8.029], [-1.579, 2.74, 8.02], [-3.165, 5.447, 7.994], [-4.708, 2.716, 9.873], [-0.032, 5.441, 9.83], [1.553, 2.723, 9.922], [-0.052, 0.038, 9.919], [-3.164, 5.447, 9.873], [-1.578, 2.662, 9.943], [3.186, 5.459, 9.962], [-1.58, 0.903, 10.408], [-6.27, 3.619, 10.473], [-1.605, 6.363, 10.408], [1.539, 6.341, 10.433], [-0.013, 3.646, 10.506], [3.132, 3.613, 10.519], [-3.142, 3.632, 10.486], [-1.492, 6.372, 12.349], [3.168, 3.226, 12.44], [-5.984, 3.634, 12.422], [1.144, 6.311, 12.309], [-0.203, 4.0, 12.43], [-3.196, 3.768, 12.453], [-1.542, 2.828, 14.242], [-3.044, 6.236, 14.426], [1.932, 4.686, 14.11], [-8.007, 3.065, 13.822], [3.856, 5.947, 15.379], [-0.168, 7.09, 15.599], [1.158, 2.314, 14.683], [-3.783, 4.208, 15.652], [-4.334, 2.185, 14.238], [-0.264, 4.443, 15.82], [-5.989, 4.282, 17.142], [-1.865, 2.77, 17.099], [-2.552, 6.702, 17.01], [1.532, 5.563, 17.241], [-0.187, 7.4, 18.237], [3.886, 5.91, 18.159], [-3.523, 4.535, 18.19], [0.404, 3.338, 18.297], [2.878, 3.706, 19.216], [-1.169, 5.125, 19.439], [-0.178, 0.96, 19.39], [-4.076, 2.211, 19.31]]}}], "notes_on_the_results": {"notes": ["the search could add or remove atoms at the chemical potentials given, as if from a reservoir, and the interface energy includes what that gained; had the two crystals been their only source, with pure elements left over or the alloy's proportions shifted, the same cells would give 1.69 J/m², or less if those elements reacted in turn"]}, "run_times": ["structure search with the learned potential PET-MAD, 2 runs (165 atoms): 500 to 623 s each on 16 vCPUs (Intel Xeon).", "r²SCAN relaxation in our DFT code, 2 runs (165 atoms): 198 to 304 s each on 16 vCPUs (Intel Xeon).", "r²SCAN single point in our DFT code (165 atoms): 1,086 s on 16 vCPUs (Intel Xeon).", "r²SCAN single point in our DFT code (165 atoms): 438 s on 16 vCPUs (Intel Xeon)."]}